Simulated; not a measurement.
{"formula": "TiGeVO6", "space_group": "P4_2nm", "property": "magnetic ordering temperature, exchange couplings and magnons", "method": {"name": "r²SCAN+U (U = 1.4 eV on Ti and 1 eV on V) fit to collinear orders' energies, with a classical Monte Carlo", "program": "The DFT code and UppASD 6.0.2", "known_error": "On oxides and fluorides with a U it was mostly too low, and came within a quarter of the measured ordering temperature for 7 of 9 in our first test but only 1 of 11 in a second, where it gave 0.1 to 2 times the measured one, and it was far too high for a ferromagnetic iodide."}, "notes": ["These values belong to the calculated collinear order, which may well not be the real one, and another order would have others.", "The couplings are from the energies of collinear orders, with the relaxed crystal held. 14 runs were made, in cells of up to 36 atoms. The k-meshes have 24 to 75 points.", "The model leaves out anisotropy, which can hold a collinear order against a small gain.", "The Curie–Weiss temperature is much rougher than an ordering temperature, and can have the wrong sign where couplings compete.", "A coupling's neighbours are the number of such pairs that an atom of its first site has, on average.", "With the same couplings, quantum spins S would have mean-field and Curie–Weiss temperatures (S + 1)/S times as large as these classical ones.", "With a U the couplings and magnons may still be too strong. Classical spins order too low, which can hide that in the temperature.", "The remaining notes are on the crystal's structure and ground state.", "r²SCAN+U can choose the wrong magnetic order, or give one to a crystal that really has none.", "A U can give moments to a compound with one d electron that really has none, as it does the metal SrVO₃, and VO₂, whose ions really pair."], "caution": "Some of these results are doubtful; see the notes after them.", "structure": {"cell": {"a": 4.486, "c": 8.824}, "sites": [["Ti", "2a", 0, 0, 0], ["Ge", "2a", 0, 0, 0.3387], ["V", "2a", 0, 0, 0.6708], ["O", "4c", 0.1911, 0.1911, 0.5029], ["O", "4c", 0.1986, 0.1986, 0.1783], ["O", "4c", 0.2018, 0.2018, 0.8404]], "relaxed_in": "r²SCAN+U (U = 1.4 eV on Ti and 1 eV on V)", "starting_structure": "a calculated one from the Alexandria database"}, "values": {"neel_temperature_K": null, "mean_field_temperature_K": null, "curie_weiss_temperature_K": -22, "model_keeps_the_order": false, "magnon_bandwidth_meV": null, "mean_spins_with_what_they_induce_μB": {"V": 1.0}, "chief_couplings": [{"pair": "V–V", "distance_Å": 4.49, "neighbours": 4, "spins": "parallel", "J_meV": 0.06}, {"pair": "V–V", "distance_Å": 5.43, "neighbours": 4, "spins": "opposed", "J_meV": -1.36}, {"pair": "V–V", "distance_Å": 5.43, "neighbours": 4, "spins": "opposed", "J_meV": 0.02}, {"pair": "V–V", "distance_Å": 6.34, "neighbours": 2, "spins": "parallel", "J_meV": -0.14}, {"pair": "V–V", "distance_Å": 8.82, "neighbours": 2, "spins": "parallel", "J_meV": -0.1}]}, "ground_state": {"method": "r²SCAN+U", "program": "dft", "energy_above_hull_meV_per_atom": 15, "magnetic_order": "antiferromagnetic"}, "notes_on_the_results": {"notes": ["They are fitted to E = −Σ J e·e over pairs of unit vectors, so a positive J favours parallel spins. There are 5 couplings, out to 8.8 Å, which take in those of longer bonds. The fit has no separate term for 3 bonds within that reach. The fit misses the energies by 0.00 meV per spin, where those energies span 5.5 meV per spin.", "All of one atom's couplings add up to: V +5.11 meV. In such a sum each counts as positive where it favours this order. In the model, parallel spins lie 5.4 meV per spin above this order, with the structure held.", "Cooled in UppASD, the model ends in another collinear order, 0.03 meV per spin below this order. That gain is 1.1% of the cooled state's energy. In that state the V–V pairs at 4.49 Å that are parallel in this order have a mean cosine of −1.00, and the V–V pairs at 5.43 Å that are opposed in this order have a mean cosine of 0.00.", "In a classical Monte Carlo (UppASD) the cooled state orders at 12 K, against 20 K in mean field. Since that state isn't the collinear order that was calculated, neither of its temperatures is given as a value."]}, "run_times": {"this_property": ["r²SCAN+U single point, 9 runs (spin-polarised): from 22 s (18 atoms, 75 k-points) to 61 s (36 atoms, 24 k-points) on 4 vCPUs (AMD EPYC), summing to 7.0 min.", "r²SCAN+U single point, 5 runs (36 atoms, spin-polarised): from 21 s (24 k-points) to 36 s (32 k-points) on 16 vCPUs (AMD EPYC), summing to 2.2 min.", "UppASD, classical Heisenberg Monte Carlo temperature scan with the model's ground state (2 spins and 16 couplings per cell, supercells of some thousands of spins): 22 s on 16 vCPUs (Intel Xeon).", "Together these used 69 vCPU-minutes."]}}